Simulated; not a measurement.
{"formula": "Sr2TmRuO6", "space_group": "P2_1/c", "property": "electronic permittivity and Born charges", "method": {"name": "HSE06 perturbation theory, with the ions held, on the structure from r²SCAN, in its magnetic order", "program": "our DFT code", "known_error": "In our tests of HSE06 on 15 magnetic insulators, beside four in which it gave no value or didn't finish, the electronic permittivity was typically 6% from the measured one, and no crystal's mean error was much over 10%, except in two compounds of Eu, whose values were 20 and 51% too high, but no tested crystal had 4f in the core or had a moment on a 4d or 5d metal."}, "notes": ["The indices and the reflectance, at normal incidence, hold well below the gap and above the vibrations, and the polarisability is by Clausius and Mossotti's relation. A single permittivity is a mean over directions, and the single index and the reflectance follow from the mean electronic permittivity. The principal indices are listed lowest first, and the birefringence is their spread.", "Tensors have x along a and y in the plane of a and b, and a Born tensor is that of the atom at its site's listed position, with a row for each direction of the field. An element's sites are numbered in the structure's order.", "The structure's stability wasn't tested in HSE06.", "The remaining notes are on the crystal's structure and ground state.", "Tm is calculated as trivalent, with its 4f electrons held in the core, so their moment and levels are left out. Its PAW file is pslibrary's, regenerated with an added f projector that was set by agreement with VASP.", "Tm's empty 4f level may really lie below the conduction band, and narrow the gap.", "r²SCAN can choose the wrong magnetic order, or give one to a crystal that really has none."], "caution": "Some of these results are doubtful; see the notes after them.", "structure": {"cell": {"a": 5.738, "b": 5.754, "c": 9.916, "beta": 125.09}, "sites": [["Sr", "4e", 0.2568, 0.0283, 0.7508], ["Tm", "2a", 0, 0, 0], ["Ru", "2d", 0.5, 0, 0.5], ["O", "4e", 0.1979, 0.0135, 0.2642], ["O", "4e", 0.2677, 0.7055, 0.0346], ["O", "4e", 0.3321, 0.2313, 0.0355]], "relaxed_in": "r²SCAN", "starting_structure": "a calculated one from the Materials Project"}, "values": {"electronic_permittivity": 4.82, "refractive_index": 2.19, "principal_refractive_indices": [2.188, 2.191, 2.205], "birefringence": 0.017, "reflectance_below_the_gap": 0.14, "electronic_polarisability_Å3_per_formula_unit": 17.9, "electronic_permittivity_tensor": [[4.8, 0, -0.02], [0, 4.8, 0], [-0.02, 0, 4.86]], "born_charges_e": [{"site": "Sr", "mean": 2.5, "tensor": [[2.53, -0.13, -0.1], [-0.15, 2.49, 0.06], [0.06, 0.11, 2.48]]}, {"site": "Tm", "mean": 5.16, "tensor": [[5.17, -0.43, 0.66], [0.37, 5.15, 0.02], [-0.56, 0.12, 5.16]]}, {"site": "Ru", "mean": 6.12, "tensor": [[6.12, -0.15, -0.25], [0.07, 6.12, -0.06], [0.13, -0.03, 6.12]]}, {"site": "O1", "mean": -2.71, "tensor": [[-1.81, 0, -0.38], [-0.07, -1.64, 0.09], [-0.3, 0.07, -4.67]]}, {"site": "O2", "mean": -2.71, "tensor": [[-3.4, 1.5, 0.13], [1.45, -3.02, -0.11], [0.24, -0.12, -1.72]]}, {"site": "O3", "mean": -2.72, "tensor": [[-2.96, -1.41, 0.14], [-1.52, -3.46, 0.23], [0.22, 0.26, -1.72]]}]}, "ground_state": {"method": "r²SCAN", "program": "our DFT code", "energy_above_hull_meV_per_atom": 0, "magnetic_order_without_4f_moments": "antiferromagnetic"}, "notes_on_the_results": {"notes": ["Where the gap without exact exchange is narrow or closed, as it is here, HSE06's electronic permittivity can be far off.", "The remaining notes are on the crystal's structure and ground state.", "Without a U, the gap in r²SCAN of a compound with moments on an open d shell can be several times too narrow.", "The ground state leaves out spin–orbit coupling, which is strong on Ru, and can change or remove the moments, and with them the order and any gap."]}, "run_times": {"this_property": ["Our DFT code, HSE06 single point (20 atoms, 36 k-points, spin-polarised): 8.2 min on 16 vCPUs (AMD EPYC).", "Our DFT code, HSE06 DFPT permittivity and Born charges with their ground state (20 atoms, 36 k-points, spin-polarised): 44 min on 32 vCPUs (AMD EPYC).", "Together these used 25 vCPU-hours."]}}